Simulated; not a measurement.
{"formula": "Zr6FeSe2", "space_group": "P-62m", "property": "orbital make-up of the electronic states", "method": {"name": "r²SCAN, with Löwdin's projections of the states", "program": "our DFT code", "known_error": "In our tests on 61 crystals, our DFT code and VASP agreed within 0.05 eV on a centre and 1 point on a share nine times in ten, but another choice of orbitals often changes a share by 10 to 60% of itself, and typically moves a centre by 0.1 eV, or by 0.3 for an early metal's d and 0.7 for a metal's p."}, "notes": ["Our DFT code projects the states on free atoms' orbitals, made orthogonal by Löwdin's method, and our own script averages over energy, so counts and shares are approximate.", "A shell's centre is the mean energy of the middle 80% of its filled states, over all its element's atoms, and its marks are the means around their 10% and 90% points. Its count includes its share of the bonds, so a formally empty shell has one too.", "Energies are from the Fermi level, and states are counted down to −12 eV, or −17 for Zr 4d and Se 4p. A shell may have gaps between its marks, so its centre is a mean and needn't be a level. Weight in a distant band can pull a mark far out, and the centre too.", "Densities of states are of both spins, and are converged to about 5%, except beside narrow peaks and in dips. Those at the Fermi level are averaged over about 0.1 eV, so beside a steep edge they take in its tail.", "The rest of the states lies in shells that aren't named, such as most elements' outer s, or in no orbital, as between the atoms. Most metals' empty p shells aren't projected on, so their neighbours' counts and shares take in part of that weight.", "These states are calculated without spin–orbit coupling, which would split Se 4p.", "The remaining notes are on the crystal's structure and ground state.", "r²SCAN can give a metal moments that are too large, or that the real one lacks, and can choose the wrong order."], "caution": "The crystal's structure or ground state is in some doubt; see the notes after the results.", "values": {"filled_shells": {"Zr 4d": {"electrons_per_atom": 3.2, "centre_eV": -1.86, "lower_mark_eV": -5.3, "upper_mark_eV": -0.4}, "Fe 3d": {"electrons_per_atom": 6.8, "centre_eV": -2.18, "lower_mark_eV": -3.0, "upper_mark_eV": -0.7}, "Se 4p": {"electrons_per_atom": 4.4, "centre_eV": -5.61, "lower_mark_eV": -6.6, "upper_mark_eV": -3.6}}, "states_at_the_fermi_level_per_eV_per_atom": 0.54, "mean_states_per_eV_per_atom_in_ranges_from_the_fermi_level": {"−1.5 to 0 eV": 0.92, "−0.3 to 0 eV": 0.79, "0 to 0.3 eV": 0.59, "0 to 1.5 eV": 0.72}, "shares_at_the_fermi_level_percent": {"Zr 4d": 76, "Fe 3d": 12, "Se 4p": 2, "the rest": 10}, "states_at_the_fermi_level_per_eV_per_atom_of_its_element": {"Zr 4d": 0.61, "Fe 3d": 0.6, "Se 4p": 0.047}}, "structure": {"cell": {"a": 7.505, "c": 3.596}, "sites": [["Zr", "3f", 0.4165, 0, 0], ["Zr", "3g", 0.7537, 0, 0.5], ["Fe", "1a", 0, 0, 0], ["Se", "2d", "1/3", "2/3", 0.5]], "relaxed_in": "r²SCAN", "starting_structure": "a calculated one from the Alexandria database"}, "ground_state": {"method": "r²SCAN", "program": "our DFT code", "energy_above_hull_meV_per_atom": 40, "magnetic_order": "ferromagnetic"}, "notes_on_the_results": {"notes": ["Within 1.5 eV of the Fermi level the density of states, per eV and atom and averaged over about 0.1 eV, is highest (1.23) at the lower end of that range. Within 1.5 eV of the Fermi level it is lowest (0.52) at +0.05 eV.", "The remaining notes are on the crystal's structure and ground state.", "Another structure of this formula, one from the Materials Project in space group Pnnm, lies 29 meV per atom below the crystal.", "A distortion to a lower symmetry shifts atoms by up to 0.04 Å, which is averaged out in the structure that is given."]}, "run_times": {"this_property": ["Our DFT code, r²SCAN single point with density of states, 2 runs (18 atoms, 810-point k-mesh for the density of states, spin-polarised): 13 min (420 k-points) and 14 min (150 k-points) on 16 vCPUs (Intel Xeon)."]}}